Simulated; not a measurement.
{"formula": "CaBi2O4", "space_group": "Pnma", "property": "relaxed structure and formation energy", "method": {"name": "r²SCAN", "program": "dft", "known_error": "On oxides and halides in our tests, it missed measured formation enthalpies by 0.07 eV per atom and volumes by 1% on average. Its competing phases and elements may have used any of our builds. Put on one zero, their energies agreed within 0.13 meV per atom in nine of ten, but about one magnetic run in fifty ended in another state."}, "notes": ["The values with spin–orbit coupling rest on a further run, with no atom moved. All the others leave it out. In our tests on four compounds of Pb, formation energies lay 0.12 eV per atom below measured enthalpies on average without the coupling, and 0.03 below with it.", "The hull is built from a list of measured and predicted phases of these elements, in the same method. Most of those were relaxed by a learned potential and then loosely by DFT, which in a few left the potential's cell as it was.", "Without spin–orbit coupling, which lowers free atoms of Tl, Pb, Bi and Po, the cohesive energy is too high.", "A label such as Bi1 counts that element's sites, in the structure's order.", "The formation energy is relative to fcc Ca, rhombohedral Bi and O₂ molecules.", "With spin–orbit coupling a gap in r²SCAN is usually too narrow, so it needn't be nearer the real one than the gap without."], "caution": "Some of these results are doubtful; see the notes after them.", "values": {"formation_energy_eV_per_atom": -1.761, "energy_above_hull_meV_per_atom": 114, "cohesive_energy_eV_per_atom": 4.33, "band_gap_eV": 2.01, "gap_is_direct": true, "least_direct_gap_eV": 2.01, "density_g_per_cm3": 7.76, "volume_Å3_per_atom": 15.96, "magnetic_order": "none", "formation_energy_with_spin_orbit_eV_per_atom": -1.638, "band_gap_with_spin_orbit_eV": 1.83, "least_direct_gap_with_spin_orbit_eV": 1.83, "dimensions_of_bonding": 3, "is_polar": false, "nearest_neighbours_Å": {"Bi–O": 2.16, "Ca–O": 2.43}, "neighbours": {"Ca": "7 O at 2.43 to 2.54 Å [1 more O at 3.26 Å]", "Bi1": "5 O (1 at 2.21, 2 at 2.31 and 2 at 2.34 Å)", "Bi2": "6 O (3 at 2.16 to 2.23, 2 at 2.51 and 1 at 2.87 Å)", "O1": "2 Bi at 2.31 Å and 2 Ca at 2.43 Å", "O2": "3 Bi (2 at 2.34 and 1 at 2.87 Å) and 2 Ca at 2.44 Å", "O3": "3 Bi (1 at 2.16 and 2 at 2.51 Å) and 2 Ca at 2.50 Å", "O4": "3 Bi (1 at 2.21 and 2 at 2.23 Å) and 1 Ca at 2.54 Å"}, "shortest_distances_of_other_pairs_Å": {"Ca–Bi": 3.24, "Ca–Ca": 3.33, "Bi–Bi": 3.33}, "lowest_mixture_of_other_formulas": [{"formula": "Ca4Bi6O13", "space_group": "Amm2", "share_of_atoms": 0.821, "formation_energy_eV_per_atom": -1.988, "structure_is_from": "the Materials Project"}, {"formula": "Bi2O3", "space_group": "P2_1/c", "share_of_atoms": 0.179, "formation_energy_eV_per_atom": -1.284, "structure_is_from": "the Materials Project"}], "energy_above_that_mixture_meV_per_atom": 102}, "structure": {"cell": {"a": 10.35, "b": 3.33, "c": 12.965}, "sites": [["Ca", "4c", 0.2122, 0.25, 0.1584], ["Bi", "4c", 0.0329, 0.25, 0.3628], ["Bi", "4c", 0.097, 0.25, 0.9005], ["O", "4c", 0.1209, 0.25, 0.6278], ["O", "4c", 0.3367, 0.25, 0.7899], ["O", "4c", 0.3994, 0.25, 0.5456], ["O", "4c", 0.4721, 0.25, 0.3002]], "relaxed_in": "r²SCAN", "before_relaxation": {"source": "a calculated one from the Materials Project", "space_group": "Pnma", "cell": {"a": 10.253, "b": 3.414, "c": 12.55}, "sites": [["Ca", "4c", 0.2397, 0.25, 0.1511], ["Bi", "4c", 0.071, 0.25, 0.3788], ["Bi", "4c", 0.0835, 0.25, 0.8914], ["O", "4c", 0.0822, 0.25, 0.5929], ["O", "4c", 0.2919, 0.25, 0.791], ["O", "4c", 0.3717, 0.25, 0.541], ["O", "4c", 0.4826, 0.25, 0.2842]]}}, "notes_on_the_results": {"notes": ["DFT reaches this structure both by itself and after a learned potential has taken the relaxation's first steps. No distortion of lower symmetry was looked for, except any that an order of spins or orbitals brings, so the crystal may be unstable against one.", "The crystal's relaxation moved far from the starting structure.", "Through its 7 O, Ca shares faces with 2 Ca and 1 Bi, edges with 4 Bi, and corners with 8 Bi. Through its 5 O, Bi1 shares a face with 1 Ca, edges with 1 Ca and 2 Bi, and corners with 4 Ca and 4 Bi (Bi–O–Bi 107 to 131°). Through its 6 O, Bi2 shares edges with 3 Ca and 4 Bi, and corners with 4 Ca and 4 Bi (Bi–O–Bi 107 to 131°).", "The crystal lies 114 meV per atom above another structure of this formula, one from the Materials Project in space group C2/c. That structure has a formation energy of −1.875 eV per atom and 17.6 Å³ per atom, and is listed with 56 atoms in its primitive cell. On its own mesh of k-points, that structure's gap is 3.0 eV in r²SCAN. The Materials Project or the COD lists a sample in that space group.", "No moments survive from a start with parallel spins.", "The band gap is direct, at Γ.", "Without spin–orbit coupling, a wide gap in r²SCAN of an oxide of Bi is typically within about 10% of the measured edge of absorption."]}, "run_times": {"relaxation_and_ground_state": ["The learned potential PET-MAD, first guess at the structure, which DFT may not use (28 atoms): 17 s on 4 vCPUs (Intel Xeon).", "r²SCAN single point, 3 runs (28 atoms): from 26 s (12 k-points) to 42 s (24 k-points, spin-polarised) on 4 vCPUs (Intel Xeon), summing to 1.8 min.", "r²SCAN single point (28 atoms, 108 k-points): 19 s on 16 vCPUs (Intel Xeon).", "r²SCAN relaxation (28 atoms, 24 k-points, 10 steps): 30 s on 16 vCPUs (Intel Xeon).", "r²SCAN relaxation (28 atoms, 12 k-points, 10 steps): 41 s on 4 vCPUs (Intel Xeon).", "r²SCAN single point with band energies (28 atoms, 24 k-points, bands at 48 k-points): 19 s on 16 vCPUs (Intel Xeon).", "r²SCAN single point with band energies (28 atoms, 24 k-points, bands at 4 k-points): 25 s on 4 vCPUs (Intel Xeon).", "r²SCAN+SOC single point with band energies, 2 runs (28 atoms, 12 k-points): 26 s (bands at 10 k-points) and 60 s (with a search for the band edges over many further k-points) on 16 vCPUs (Intel Xeon).", "Together these used 54 vCPU-minutes."]}}